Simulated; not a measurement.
{"film": "amorphous InGaZnO₄ of low density (5.24 g/cm³)", "defect": "one added H", "method": "Plane-wave PAW DFT in VASP 6.6.1, with the potentials In_d, Ga_d_GW, Zn, O and H, at 450 eV, in a periodic amorphous cell of about 72 metal atoms, made self-consistent at the one k-point (¼, ¼, ¼). Each run begins with a rough one in PBEsol, which in a charged cell gives a BRMIX warning, as it starts from neutral atoms. Every run is a single point at a structure that r²SCAN relaxed in our DFT code, in a cell that a learned potential had quenched. A defect's structure is a minimum from a search about one site. It needn't be the lowest there, nor its charge the stable one. The cell has one defect for about 100 O, and a uniform background cancels any charge. Its O are matched to the perfect film's by the least movement, which also names any vacant site, and a distance from the defect is from the nearest of that site and its H. r²SCAN and LAK are meta-GGAs, and HSE06 is a screened hybrid. A shift is a core electron's binding energy, as XPS sees it, less its element's mean in the perfect cell. An initial-state shift has no hole, and is that of the depth of r²SCAN's 1s level, for the metals too. A shift with the hole comes from the cost in total energy of taking an electron from one atom's O 1s, In 3d, Ga 2p or Zn 2p shell and out of the cell, while the valence electrons relax, without spin, and the atoms and the other core electrons are held. That cost less the 1s level's depth is set against its mean over eight O, or two atoms of that metal, drawn at random from the perfect cell, and the difference is added to the initial-state shift. A defect's cell is aligned with the perfect one on the levels of the half of the atoms that lie furthest from the defect. The atoms described are any hydroxyl's O, the nearest metal to any H on metal and, where electrons are trapped, the nearby metal or pair of metals whose spheres gain most s electrons in r²SCAN. Beside an H, those must also match the metals that hold the electrons in our DFT code. If that leaves no O or no metal, the most changed one is added, which is that within 4 Å whose 1s level the defect moves most, up or down. In, Ga and Zn count as bonded to O within 2.65, 2.35 and 2.5 Å, and to H within 2.45, 2.2 and 2.25, and H to O within 1.3.", "film's_making": "The film is modelled by 8 cubic, periodic and stoichiometric cells of 168 atoms, with no surface and no hydrogen of their own. A learned potential cooled each from a melt, at 10 K/ps from 1,900 to 700 K, in a swollen box that it then released, which left it less dense, with wider voids. r²SCAN relaxed the cells to zero pressure, though a cube keeps a shear stress of about 1 GPa, and aged them: it put a vacancy (neutral, and +2) or a proton at each O, or a hydride beside each metal atom, relaxed, undid that and relaxed again, and kept any form that was over 0.04 eV lower with no O–O or metal–metal bond. A wider search can still find lower ones. A sputtered or ALD film isn't made so, and its structure may differ.", "known_errors": "An initial-state shift can have the wrong sign beside a defect: in our first 450 or so defects, r²SCAN's hole added 0.4 to 1.0 eV at a hydroxyl, and took 0.3 to 1.0 eV from a metal with trapped electrons, 0.2 ± 0.1 from a hydride's metal and 0.1 ± 0.2 from an O beside a vacancy. Beside a charged defect that was alone, with no free carriers, the shifts would be roughly 0.2 eV higher for each positive charge and lower for each negative one, which can be 100% of them, and that isn't added. The few drawn atoms leave the zero of the shifts with a hole unsure by about 0.04 eV, or 8% of a shift of 0.5 eV. In five defects' cells, a cutoff of 600 eV or four k-points moved r²SCAN's shifts by at most 0.01 eV, or 2% of their mean size. Between gases, such shifts were within about 5% of those of PySCF with all electrons, though each metal had only two or three gases. No larger cell was tried, and no second code has repeated a film.", "lab_check": "Against hydroxyls' measured O 1s shifts in eight crystalline hydroxides and oxyhydroxides, r²SCAN's were 14% (0.16 eV) off on average, mostly too small, which passes our bar of 25%. LAK's and HSE06's were 12% off. In amorphous InGaZnO₄, ZnGa₂O₄ and ZnAl₂O₄, seven separations of O 1s from a metal's line, less the same in that metal's own oxide, were 92% (0.23 eV) off in r²SCAN, which misses that bar, though the sources themselves scatter by 0.1 to 0.3 eV. The shifts of metal–metal bonds in GaSe and InSe had the right sign and were 33% too small, but are too few for a test. No shift at a vacancy or a hydride was checked.", "series": "XPS shifts: added H atoms in amorphous InGaZnO₄ of low density (5.24 g/cm³)", "cell": {"name": "cell 8, site 141", "atoms_with_no_defect": "In24 Ga24 Zn24 O96", "side_Å": 13.34, "film's_density_g/cm³": 5.24}, "charge": "−1", "hydrogen_is": "H on metal", "atoms_within_4_Å_of_the_defect_or_described_below,_by_their_numbers_in_this_cell,_xyz_in_Å": "H 168: 0.00 0.00 0.00; Ga 33: 0.72 -0.07 -1.45; Zn 63: -0.42 -2.33 0.03; Zn 60: -0.62 0.18 2.36; O 127: 2.18 1.00 -0.69; O 141: -0.58 -1.53 -1.91; O 150: -1.19 -1.63 1.65; O 81: 1.68 -0.93 1.95; O 113: 0.45 1.81 2.07; Zn 70: -0.42 2.70 0.65; O 105: 0.23 1.47 -2.43; O 87: -1.94 2.07 -0.48; In 11: 2.40 1.00 1.44; O 95: 1.37 -2.81 -0.52; O 94: 1.97 -0.89 -2.61; Ga 38: -1.48 2.04 -2.27; Ga 46: -2.24 -1.00 -2.52; In 22: 2.90 -2.08 0.66; O 72: -3.38 -1.28 -1.16; In 8: 1.77 2.82 -1.84; O 118: -2.57 0.58 2.77; O 119: 0.72 3.85 -0.40", "about_this_form": ["This form came from a search for H on metal, which usually isn't the lowest at this charge: in r²SCAN a hydroxyl beside a metal–metal bond is often lower."], "atoms": [{"line": "O 1s of atom 94", "is": "the most changed O within 4 Å", "neighbours_(and_how_many_O_each_metal_has)": "Ga at 1.89 Å (4 O), In at 2.05 Å (5 O), In at 2.09 Å (6 O)", "from_the_defect_Å": 3.39, "in_the_perfect_film": "Ga at 1.82 Å (4 O), In at 2.07 Å (5 O), In at 2.09 Å (5 O)", "moved_from_there_Å": 0.44, "initial-state_shift_in_r²SCAN_eV": -0.63, "of_which_the_change_from_the_perfect_film_eV": -0.46, "shift_with_the_hole_eV": {"r²SCAN": -0.53, "LAK": -0.51, "HSE06": -0.54}}, {"line": "Ga 2p of atom 33", "is": "the nearest metal to an H on metal", "neighbours": "O at 1.89, 1.89, 1.97 and 2.01 Å; H at 1.62 Å; nearest metal Zn at 2.93 Å", "from_the_defect_Å": 1.62, "in_the_perfect_film": "O at 1.81, 1.82, 1.84 and 1.86 Å; nearest metal In at 3.10 Å", "moved_from_there_Å": 0.37, "initial-state_shift_in_r²SCAN_eV": -0.37, "of_which_the_change_from_the_perfect_film_eV": -0.22, "shift_with_the_hole_eV": {"r²SCAN": -0.61, "LAK": -0.56, "HSE06": -0.64}}], "other_atoms_within_4_Å": {"columns": "the atom (and its neighbours), its distance from the defect in Å, its initial-state shift in r²SCAN, and the change in that from the perfect film, in eV", "rows": ["Zn 63 (4 O) 2.37 -0.35 -0.13", "Zn 60 (4 O) 2.44 -0.21 -0.07", "O 127 (In3Ga) 2.50 -0.39 -0.39", "O 141 (InGa2Zn, was Ga2Zn) 2.51 -0.27 -0.32", "O 150 (In2Zn2) 2.60 -0.20 -0.15", "O 81 (In3) 2.73 -0.75 -0.07", "O 113 (In2Zn2) 2.79 0.38 -0.15", "Zn 70 (4 O) 2.81 0.01 -0.04", "O 105 (InGa2) 2.85 -0.21 -0.16", "O 87 (Ga2Zn) 2.88 0.23 -0.08", "In 11 (6 O) 2.97 -0.49 -0.19", "O 95 (In2Zn) 3.17 -0.74 -0.41", "Ga 38 (4 O) 3.39 0.14 -0.04", "Ga 46 (4 O) 3.51 -0.08 0.00", "In 22 (5 O) 3.63 -0.51 -0.07", "O 72 (GaZn2) 3.80 -0.27 -0.07", "In 8 (5 O, was 6 O) 3.81 0.25 -0.24", "O 118 (InZn3) 3.82 -0.19 -0.11", "O 119 (In2Zn) 3.93 0.11 -0.09"]}, "initial-state_shifts_in_r²SCAN_of_the_cell's_96_O": {"mean_change_from_the_perfect_film_of_the_12_within_4_Å_eV": -0.21, "greatest_eV": {"here": 0.85, "at_the_same_sites_in_the_perfect_film": 0.76}, "number_over_+0.8_eV": {"here": 1, "at_the_same_sites_in_the_perfect_film": 0}}, "rough_addition_to_the_shifts_beside_the_defect_if_it_were_alone,_with_no_background_or_free_carriers,_as_a_point_charge_in_the_film's_calculated_static_permittivity_eV": -0.25, "mean_seconds_for_one_hole_on_16_vCPUs,_with_the_last_two_starting_from_r²SCAN's_orbitals": {"the start in PBEsol": 386, "r²SCAN": 701, "LAK": 700, "HSE06": 3596}, "run_times": ["r²SCAN ground state, with core levels and field gradients, in VASP, 2 runs (168 to 169 atoms): 573 to 586 s each on 16 vCPUs (AMD EPYC).", "single points with a core hole in r²SCAN, then LAK, then HSE06, in VASP, 2 runs (169 atoms): 4,837 to 5,934 s each on 16 vCPUs (AMD EPYC).", "LAK ground state, with core levels and field gradients, in VASP (169 atoms): 736 s on 16 vCPUs (AMD EPYC).", "HSE06 ground state, with core levels and field gradients, in VASP (169 atoms): 3,680 s on 16 vCPUs (AMD EPYC)."]}